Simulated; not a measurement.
{"formula": "MnRu4Al5", "space_group": "P4/mmm", "property": "orbital make-up of the electronic states", "method": {"name": "r²SCAN, with Löwdin's projections of the states", "program": "our DFT code", "known_error": "In our tests on 61 crystals, our DFT code and VASP agreed within 0.05 eV on a centre and 1 point on a share nine times in ten, but another choice of orbitals often changes a share by 10 to 60% of itself, and typically moves a centre by 0.1 eV, or by 0.3 for an early metal's d and 0.7 for a metal's p."}, "notes": ["Our DFT code projects the states on free atoms' orbitals, made orthogonal by Löwdin's method, and our own script averages over energy, so counts and shares are approximate.", "A shell's centre is the mean energy of the middle 80% of its filled states, over all its element's atoms, and its marks are the means around their 10% and 90% points. Its count includes its share of the bonds, so a formally empty shell has one too.", "Energies are from the Fermi level, and states are counted down to −12 eV, or −17 for Al 3p. A shell may have gaps between its marks, so its centre is a mean and needn't be a level. Weight in a distant band can pull a mark far out, and the centre too.", "Densities of states are of both spins, and are converged to about 5%, except beside narrow peaks and in dips. Those at the Fermi level are averaged over about 0.1 eV, so beside a steep edge they take in its tail.", "The rest of the states lies in shells that aren't named, such as most elements' outer s, or in no orbital, as between the atoms. Most metals' empty p shells aren't projected on, so their neighbours' counts and shares take in part of that weight.", "The remaining notes are on the crystal's structure and ground state.", "r²SCAN can give a metal moments that are too large, or that the real one lacks, and can choose the wrong order."], "values": {"filled_shells": {"Mn 3d": {"electrons_per_atom": 5.7, "centre_eV": -3.16, "lower_mark_eV": -4.8, "upper_mark_eV": -1.1}, "Ru 4d": {"electrons_per_atom": 7.6, "centre_eV": -2.18, "lower_mark_eV": -4.9, "upper_mark_eV": -0.5}, "Al 3p": {"electrons_per_atom": 2.1, "centre_eV": -3.75, "lower_mark_eV": -7.2, "upper_mark_eV": -1.0}}, "states_at_the_fermi_level_per_eV_per_atom": 0.61, "mean_states_per_eV_per_atom_in_ranges_from_the_fermi_level": {"−1.5 to 0 eV": 0.98, "−0.3 to 0 eV": 0.67, "0 to 0.3 eV": 0.41, "0 to 1.5 eV": 0.38}, "shares_at_the_fermi_level_percent": {"Ru 4d": 73, "Al 3p": 13, "Mn 3d": 8, "the rest": 6}, "states_at_the_fermi_level_per_eV_per_atom_of_its_element": {"Mn 3d": 0.49, "Ru 4d": 1.12, "Al 3p": 0.16}}, "structure": {"cell": {"a": 3.025, "c": 14.723}, "sites": [["Mn", "1a", 0, 0, 0], ["Ru", "2g", 0, 0, 0.1964], ["Ru", "2g", 0, 0, 0.3994], ["Al", "1d", 0.5, 0.5, 0.5], ["Al", "2h", 0.5, 0.5, 0.1091], ["Al", "2h", 0.5, 0.5, 0.3006]], "relaxed_in": "r²SCAN", "starting_structure": "a calculated one from the Alexandria database"}, "ground_state": {"method": "r²SCAN", "program": "our DFT code", "energy_above_hull_meV_per_atom": 52, "magnetic_order": "antiferromagnetic"}, "notes_on_the_results": {"notes": ["Within 1.5 eV of the Fermi level the density of states, per eV and atom and averaged over about 0.1 eV, is highest (1.21) at −0.85 eV. It stays above half of that from −2.23 to +0.03 eV, which reaches beyond those 1.5 eV. Within 1.5 eV of the Fermi level it is lowest (0.21) at +0.45 eV."]}, "run_times": {"this_property": ["Our DFT code, r²SCAN single point with density of states (20 atoms, 192 k-points, 1,125-point k-mesh for the density of states, spin-polarised): 28 s on 16 vCPUs (AMD EPYC)."]}}